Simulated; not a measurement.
{"formula": "Nb2PtAu", "space_group": "Cmmm", "property": "Mössbauer parameters", "of": {"nucleus": "197Au"}, "method": {"name": "r²SCAN", "program": "dft", "known_error": "Those of linear gold(I) were 11 to 38% too small, and those of square-planar gold(III) up to 1.9 mm/s off, most of all where the measured one is near zero."}, "notes": ["Spin–orbit coupling is left out, which can move the gradients at and beside Pt and Au. In our tests it moved some heavy elements' by next to nothing, and Bi's in Bi₂Se₃ by over half.", "The line was fitted to shifts from −1.47 to +2.45 mm/s, so one outside that range may be further off."], "values": {"sites": {"Au": {"isomer_shift_mm_per_s": null, "quadrupole_splitting_mm_per_s": -1.78, "Vzz_1e21_V_per_m2": -16.5, "asymmetry": 0.29, "Vzz_axis": "along b"}}}, "structure": {"cell": {"a": 5.648, "b": 8.357, "c": 2.832}, "sites": [["Nb", "4e", 0.25, 0.25, 0], ["Pt", "2c", 0.5, 0, 0.5], ["Au", "2d", 0, 0, 0.5]], "relaxed_in": "r²SCAN", "starting_structure": "a calculated one from the Alexandria database"}, "ground_state": {"method": "r²SCAN", "program": "dft", "energy_above_hull_meV_per_atom": 36, "magnetic_order": "none"}, "notes_on_the_results": {"notes": ["The parameters are for atoms at rest. Velocities are for the γ ray of 77.3 keV. The splitting has the sign of eQVzz, for the ground level's tabulated quadrupole moment Q of +547 mb (Stone, IAEA, INDC(NDS)-0833, 2021).", "At Au the isomer shift comes out as +3.72 mm/s.", "By Löwdin's projections in the DFT code, Au's d orbitals hold 9.50 electrons, and dxy + dx²−y² − (dxz + dyz)/2 − dz² is +0.05, with z along the axis of Vzz. These counts move charge from anions to cations, so they compare only between sites with like neighbours, and to about 0.03 electron. A positive imbalance makes Vzz more positive, but uneven p orbitals, which aren't counted, often outweigh it.", "The isomer shift is against a source in Pt, from the density at the nucleus by a straight line that is fitted to the measured shifts of 12 sites. It misses those by nearly a fifth of their range, so the shift isn't given as a value."]}, "run_times": {"this_property": ["r²SCAN single point with electric field gradients (4 atoms, 15,000 k-points): 2.8 min on 4 vCPUs (Intel Xeon).", "r²SCAN single point with electric field gradients on a coarser k-mesh as a check (4 atoms, 6,144 k-points): 27 s on 4 vCPUs (AMD EPYC).", "r²SCAN single point (4 atoms, 3,072 k-points): 33 s on 4 vCPUs (AMD EPYC).", "Together these used 15 vCPU-minutes."]}}